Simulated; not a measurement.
{"formula": "W2MoMn3B4", "space_group": "Amm2", "property": "altermagnetism and spin splitting", "method": {"name": "r²SCAN", "program": "dft", "known_error": "Its classing of a given order agreed with a second analysis for all 137 antiferromagnets in our tests, so it is as sure as the calculated order and structure."}, "notes": ["The values leave out spin–orbit coupling.", "The remaining notes are on the crystal's structure and ground state.", "r²SCAN can give a metal moments that are too large, or that the real one lacks, and can choose the wrong order."], "values": {"is_altermagnet": false, "largest_spin_moment_within_a_sphere_μB": 2.44}, "structure": {"cell": {"a": 3.14, "b": 8.105, "c": 8.061}, "sites": [["W", "4d", 0, 0.1771, 0], ["Mo", "2a", 0, 0, 0.3265], ["Mn", "2a", 0, 0, 0.6797], ["Mn", "4e", 0.5, 0.2464, 0.7493], ["B", "2b", 0.5, 0, 0.1134], ["B", "2b", 0.5, 0, 0.88], ["B", "4e", 0.5, 0.1108, 0.5088]], "relaxed_in": "r²SCAN", "starting_structure": "a calculated one, made by putting other elements into a structure from the Materials Project or the Crystallography Open Database and relaxing it with the learned potential PET-OMat"}, "ground_state": {"method": "r²SCAN", "program": "dft", "energy_above_hull_meV_per_atom": 18, "magnetic_order": "antiferromagnetic"}, "notes_on_the_results": {"notes": ["In the calculated order, spins are parallel out to 3.99 Å, and opposed in all of the Mn2–Mn2 pairs at 4.03 Å and in none at 4.11 Å. An element's sites are numbered as they come in the structure. The real crystal's pattern can be another.", "It isn't an altermagnet, since a translation takes one spin's atoms to the other's, which makes the two spins' bands the same at every k-point. None of the orders that were searched is one."]}}